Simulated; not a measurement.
{"subject": "Diffusion of one Au adatom on graphene", "series": ["Adatoms on graphene, in which the adatom changes", "Au adatoms on free-standing monolayers, in which the monolayer changes"], "substrate": "The cell has C₅₀ and one adatom, in 12.27 × 12.27 Å at 60°, and is 15.5 Å high. The sheet is free-standing, with no atom held, and its unstrained r²SCAN+rVV10 lattice constant is 2.455 Å. The clean slab was relaxed in each semilocal method, also from one random shake, which found nothing lower by over 0.02 eV.", "method": {"r²SCAN+rVV10": "Plane-wave PAW in the DFT code, with a cutoff of 450 eV (the middle of a smooth one), 4 × 4 k-points centred on Γ, Gaussian smearing of 0.05 eV extrapolated to zero, and a dipole correction. Spin is collinear, with a free moment. Each site and saddle is converged to 0.03 eV/Å on DFT's own forces, and each saddle's DFT curvature along its path is negative or nearly zero, unless a doubt says otherwise. Forces had an SCF tolerance of 1e-6 eV an atom, which is looser than the default. Each energy had the default, and the program's search for lower electronic states.", "rev-vdW-DF2": "Converged in the same way at its own lattice constant (+0.4%), with a cutoff of 420 eV. Its points began at r²SCAN+rVV10's, and it had no search of its own for other sites or paths.", "PBEsol": "Converged in the same way at its own lattice constant (+0.2%), with a cutoff of 420 eV. Its points began at r²SCAN+rVV10's, and it had no search of its own for other sites or paths.", "search": "The learned potential PET-MAD-S v1.6.0, corrected to this case's 9 r²SCAN+rVV10 points, proposed the structures. From 4 unlike places it found 1 site and traced 1 path between sites. Exchange with the surface's atoms isn't covered. Every energy here is DFT's, but which sites a saddle joins, and the stability of each point in other directions, rest on that corrected potential.", "left_out": "The energies have no zero-point or thermal part, and no spin–orbit coupling. The cell is neutral, and the surface has no defects but those named."}, "known_errors": ["Against 87 measured barriers on flat faces, mostly of metals, r²SCAN+rVV10's median error is 26% (0.08 eV), more often too high than too low, which misses our mark of 20%. Between cases that share an adatom or a substrate and differ by over 0.1 eV, it has the right order in 169 of 186 pairs, with a mean error of 47% of the mean difference. The measurements have errors too, and those of different laboratories sometimes differ severalfold. Only 9 of them aren't on metals (Ge(001), Si(001), TiO2(110), graphene), and there the median error is 31% (0.09 eV), or 26% in PBEsol.", "Against 26 measured adsorption energies of metal atoms, nearly all on metals, r²SCAN+rVV10's median error is 26% (0.53 eV; always guessing the measured median gives 15%), and it binds too strongly in 21. That misses our mark of 10%.", "A harder search from other starts, begun on another potential, was made for 10 random cases of this sort. It changed 1 of 8 barriers by over 0.03 eV (+0.03 eV), and 1 more had a value in only one of the searches. Rearranged structures are only met by chance, and it met one over 0.1 eV below the usual search's lowest in none of those cases. In one its lowest site was 0.4 eV (15%) higher.", "In 5 random cases on sheets, a wider cell changed barriers by a mean of 0.01 eV (2% of their mean size) and at most 0.02 eV, and adsorption energies by a mean of 0.03 eV (1% of their mean size) and at most 0.08 eV. In 1 case the larger cell gave no barrier."], "meanings": "An adsorption energy is from the clean slab and the free atom, and is negative where the atom binds. A barrier for hopping is the highest saddle on the lowest route that was found from the adatom's lowest site to a copy of it, less that site's energy. A structure counts as rearranged, and not as a site, if an atom of the slab has left its place, or if the adatom lies over 2 Å below where it would touch the slab from above (by covalent radii).", "energies_eV": {"barrier for hopping, in the easiest direction": {"r²SCAN+rVV10": 0.028, "rev-vdW-DF2": 0.033, "PBEsol": 0.037}, "adsorption energy": {"r²SCAN+rVV10": -0.5, "rev-vdW-DF2": -0.384, "PBEsol": -0.408}}, "agreement_between_methods": ["The barrier for hopping spans 0.009 eV among these 3 methods, or 28% of their mean size.", "The adsorption energy spans 0.116 eV among these 3 methods, or 27% of their mean size.", "They agree on the sign of each energy that more than one of them gives."], "rates_per_second": {"about": "At 25, 100, 250 and 400 °C, for crossing one copy of that saddle from the site that its barrier counts from, by transition-state theory with no tunnelling or recrossing. Every method takes r²SCAN+rVV10's prefactors, which treat the adatom alone, on a held slab, as a quantum harmonic oscillator. The prefactors haven't been checked against measurements, and an error of 0.1 eV in a barrier changes a rate 49-fold at 25 °C and 5.6-fold at 400 °C.", "hopping, in the easiest direction": {"prefactor": "6.0e11, 6.0e11, 6.0e11, 6.0e11 (from vibrations of 0.6, 0.7 and 1.9 THz at the site, and 0.8 and 1.6 THz across the saddle)", "note": "The barrier is under 3 kT from 25 °C in r²SCAN+rVV10, rev-vdW-DF2 and PBEsol. The motion is then no longer by separate hops, and the rate is only a scale.", "r²SCAN+rVV10": "2.0e11, 2.5e11, 3.2e11, 3.7e11", "rev-vdW-DF2": "1.7e11, 2.1e11, 2.9e11, 3.4e11", "PBEsol": "1.4e11, 1.9e11, 2.6e11, 3.2e11", "fastest_over_slowest": "1.4, 1.3, 1.2, 1.2"}}, "routes_in_r²SCAN+rVV10": {"barrier for hopping, in the easiest direction": "Routes of this height span the whole plane. On the corrected potential one of them has 2 moves, of 1.4 and 1.4 Å, and advances by (1.2, 2.1) Å."}, "sites_and_saddles_in_r²SCAN+rVV10": {"lowest site": {"place": "the site above C", "nearest_neighbours_A": "1 C at 2.36, 1 C at 2.83", "height_over_the_clean_slab's_outermost_atom_A": 2.49, "most_displaced_atom_of_the_slab": "C, by 0.14 Å", "adatom's_Bader_charge_e": -0.07, "adatom's_Hirshfeld_moment_muB": 0.78, "cell's_moment_muB": 1.0, "change_in_the_work_function_eV": 0.48, "atoms_around_the_adatom_A": "Au 0.00 0.00 0.00; C 0.00 0.00 -2.36; C -1.23 0.71 -2.44; C 0.00 -1.43 -2.44; C 1.24 0.71 -2.44; C -2.46 0.00 -2.48; C -1.23 2.13 -2.48; C -1.23 -2.13 -2.48; C 1.23 2.13 -2.48; C 1.23 -2.13 -2.48; C 2.46 0.00 -2.48; C -2.45 -1.42 -2.48; C 0.00 2.84 -2.48; C 2.46 -1.42 -2.48"}, "saddle of the hop": {"energy_over_the_lowest_site_eV": 0.028, "place": "a bond's middle", "nearest_neighbours_A": "2 C at 2.51", "height_over_the_clean_slab's_outermost_atom_A": 2.5, "most_displaced_atom_of_the_slab": "C, by 0.09 Å", "adatom's_Bader_charge_e": -0.07, "adatom's_Hirshfeld_moment_muB": 0.8, "cell's_moment_muB": 1.0, "change_in_the_work_function_eV": 0.52, "adatom's_rough_share_of_the_motion_along_the_path": 0.93, "atoms_around_the_adatom_A": "Au 0.00 0.00 0.00; C 0.00 -0.72 -2.41; C 0.00 0.72 -2.41; C 1.23 -1.42 -2.47; C 1.23 1.42 -2.47; C -1.24 -1.42 -2.47; C -1.24 1.42 -2.47; C 2.45 -0.71 -2.49; C 2.45 0.71 -2.49; C -2.46 0.71 -2.49; C -2.46 -0.71 -2.49; C 1.22 -2.84 -2.49; C 1.22 2.84 -2.49; C -1.23 -2.84 -2.49; C -1.23 2.84 -2.49"}}, "clean_surface": {"work_function_eV": {"r²SCAN+rVV10": 4.27, "rev-vdW-DF2": 4.4, "PBEsol": 4.31}}, "free_atom": {"moment_muB": {"r²SCAN+rVV10": 1.0, "rev-vdW-DF2": 1.0, "PBEsol": 1.0}}, "run_times": ["r²SCAN+rVV10 scan of a sheet's lattice constant in the DFT code (2 atoms): 6 s on 8 vCPUs (AMD EPYC).", "r²SCAN+rVV10 relaxation of a clean slab (50 atoms): 67 s on 16 vCPUs (AMD EPYC).", "search for sites and paths on the learned potential PET-MAD-S v1.6.0 (51 atoms): 59 s on 8 vCPUs (AMD EPYC).", "r²SCAN+rVV10 single points that steer the search in the DFT code, 2 runs (51 atoms): 68 to 78 s each on 16 vCPUs (Intel Xeon).", "search for sites and paths on the learned potential PET-MAD-S v1.6.0, corrected to the DFT points so far, 2 runs (51 atoms): 78 to 90 s each on 8 vCPUs (AMD EPYC, Intel Xeon).", "r²SCAN+rVV10 points that settle a minimum, and its search for lower states, in the DFT code (51 atoms): 144 s on 16 vCPUs (Intel Xeon 6975P-C).", "r²SCAN+rVV10 points that settle a saddle, and its search for lower states, in the DFT code (51 atoms): 283 s on 16 vCPUs (Intel Xeon).", "r²SCAN+rVV10 single point of a clean slab, with the search for lower states, in the DFT code (50 atoms): 53 s on 16 vCPUs (AMD EPYC).", "r²SCAN+rVV10 states of a free atom in the DFT code (1 atoms): 21 s on 8 vCPUs (AMD EPYC).", "r²SCAN+rVV10 single points for the adatom's vibrations in the DFT code, 2 runs (51 atoms): 220 to 407 s each on 16 vCPUs (Intel Xeon, Intel Xeon Platinum 8488C).", "rev-vdW-DF2 scan of a sheet's lattice constant in the DFT code (2 atoms): 8 s on 8 vCPUs (AMD EPYC).", "rev-vdW-DF2 relaxation of a clean slab, 2 runs (50 atoms): 6 to 47 s each on 16 vCPUs (AMD EPYC).", "rev-vdW-DF2 single point of a clean slab, with the search for lower states, in the DFT code (50 atoms): 43 s on 16 vCPUs (AMD EPYC).", "rev-vdW-DF2 states of a free atom in the DFT code (1 atoms): 17 s on 8 vCPUs (AMD EPYC).", "rev-vdW-DF2 points that settle a minimum, and its search for lower states, in the DFT code (51 atoms): 102 s on 16 vCPUs (Intel Xeon).", "rev-vdW-DF2 points that settle a saddle, and its search for lower states, in the DFT code (51 atoms): 294 s on 16 vCPUs (Intel Xeon).", "PBEsol scan of a sheet's lattice constant in the DFT code (2 atoms): 5 s on 8 vCPUs (AMD EPYC).", "PBEsol relaxation of a clean slab, 2 runs (50 atoms): 5 to 38 s each on 16 vCPUs (AMD EPYC).", "PBEsol single point of a clean slab, with the search for lower states, in the DFT code (50 atoms): 46 s on 16 vCPUs (AMD EPYC).", "PBEsol states of a free atom in the DFT code (1 atoms): 10 s on 8 vCPUs (AMD EPYC).", "PBEsol points that settle a minimum, and its search for lower states, in the DFT code (51 atoms): 106 s on 16 vCPUs (Intel Xeon).", "PBEsol points that settle a saddle, and its search for lower states, in the DFT code (51 atoms): 256 s on 16 vCPUs (AMD EPYC 9755)."]}